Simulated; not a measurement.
{"formula": "RbAgMgS2", "space_group": "Cmme", "property": "refractive index and optical absorption", "method": {"name": "r²SCAN+rVV10 by independent particles, moved to HSE06's gap, without excitons, local fields, phonons or spin–orbit coupling", "program": "dft", "known_error": "In our tests on 54 crystals with direct gaps over 1.2 eV, it missed the refractive index measured below the gap by 3% on average, while Abbe numbers were about a quarter too high, and absorption near the edge was often only half the measured."}, "notes": ["The onsets share the error of HSE06's gap. In our tests on 80 compounds of Cu or Ag, HSE06 missed the measured gap by 0.35 eV on average, and was usually too narrow.", "The remaining notes are on the crystal's structure and ground state.", "r²SCAN+rVV10 puts Cu's and Ag's filled d levels too high, so such a compound's gap is typically 0.6 to 1.1 eV too narrow, and can close."], "values": {"refractive_index_at_long_wavelengths": 2.09, "electronic_permittivity": 4.38, "refractive_index_at_589_nm": 2.18, "refractive_index_at_589_nm_by_polarisation": {"along a": 2.2, "along b": 2.14, "along c": 2.21}, "birefringence_at_long_wavelengths": 0.06, "birefringence_at_589_nm": 0.071, "abbe_number": 16, "onset_of_direct_absorption_at_1_per_μm_eV": 3.4, "onset_above_band_gap_eV": 0.21, "onset_of_direct_absorption_at_10_per_μm_eV": 4.18, "direct_absorption_at_589_nm_per_μm": 0, "efficiency_of_an_ideal_solar_cell_0.5_μm_thick_by_direct_absorption_percent": 1.7}, "structure": {"cell": {"a": 6.096, "b": 13.746, "c": 6.038}, "sites": [["Rb", "4g", 0, 0.25, 0.2318], ["Ag", "4c", 0, 0, 0], ["Mg", "4b", 0.25, 0, 0.5], ["S", "8m", 0, 0.1101, 0.6997]], "relaxed_in": "r²SCAN+rVV10", "starting_structure": "a calculated one from the Alexandria database"}, "ground_state": {"method": "r²SCAN+rVV10", "program": "dft", "energy_above_hull_meV_per_atom": 4, "magnetic_order": "none"}, "notes_on_the_results": {"notes": ["Every transition is moved up by 0.57 eV, which makes the least direct gap 3.20 eV, as in HSE06. That is also its band gap, to within 0.02 eV.", "The transition across r²SCAN+rVV10's least direct gap, at Γ, is forbidden or nearly so: its Kane energy 2|p|²/m is under 0.01 eV. The first transition at that point whose mean Kane energy is 1 eV or more lies 1.12 eV higher.", "Some polarisation reaches 1 per μm at 3.32 eV, and at 3.73 eV all of them do, a spread of 0.40 eV. By axis, it is first reached at 3.73 eV along a, 3.52 eV along b and 3.32 eV along c.", "Up to 10 eV, the mean ε₂, smoothed by 0.1 eV, has peaks of 6.8 at 6.2 eV and 4.6 at 8.1 eV.", "Sunlight (AM1.5G) offers 1.1 mA/cm² above the band gap of 3.19 eV, of which a film 500 nm thick on a mirror, with no reflection at its front, absorbs 0.6. With only the radiative loss of a perfect absorber with that gap, a film's efficiency would be 1.7%."]}, "run_times": {"this_property": ["HSE06 single point with band energies (10 atoms, 36 k-points, bands at 2 k-points): 20 s on 16 vCPUs (Intel Xeon).", "r²SCAN+rVV10 single point with independent-particle optics (10 atoms, 64 k-points, 32-point k-mesh for the optics, 97 bands, k·p interpolation between the k-points): 46 s on 4 vCPUs (Intel Xeon).", "r²SCAN+rVV10 single point with independent-particle optics (10 atoms, 64 k-points, 1 k-point for the optics, 21 empty bands): 33 s on 4 vCPUs (Intel Xeon).", "Together these used 11 vCPU-minutes."]}}